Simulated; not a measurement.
{"material": "amorphous Sc₀.₇Nb₀.₃O₁.₈ on Si", "family": "amorphous insulators on silicon, germanium and other cubic channels", "design": {"channel": "Si", "host": "Sc", "guest": "Nb", "share": 0.3, "nitrogen": 0}, "what": "one cell of amorphous Sc₀.₇Nb₀.₃O₁.₈", "formula": "Nb11Sc25O65", "method": "Quenched from the melt with the learned potential PET-MAD, which also gave the vibrations, and relaxed with its cell in r²SCAN (our DFT code). The gap with vibrations is from one snapshot, so its difference from the gap at rest is noisy. A gap is at Γ. It passes over one filled level for every 20 anions, and up to as many empty ones that are spread over fewer than ten atoms. The number of empty levels that are passed over is 1 in r²SCAN, 1 in HSE06, and in dielectric-dependent PBE0 0 at rest and 3 in the snapshot. So those four gaps may not all end on the same level. With no empty level passed over in each, and the same filled ones, the gaps would be 3.67, 4.76, 5.32 and 4.41 eV. Our DFT code is version 0.2.0, and VASP is version 6.6.1, in our patched build r10. PET-MAD gives forces in two ways, as the gradient of its energy and by a quicker direct prediction, which needn't agree with it. This cell was quenched with the gradient, and the glasses in the method's own check against measurements with the direct forces. The optical permittivity is from r²SCAN in VASP.", "check_against_measurements": {"summary": "This method failed its check, against internal photoemission from one group on 12 channels and photoemission from seven groups on silicon. Between channels, a change in the insulator's conduction edge over the channel's valence edge was 0.68 eV off (root mean square), where 0.5 was allowed and predicting no change gives 0.70. A change of insulator was 0.69 eV off for electrons, against 0.64, and 0.87 for holes, against 0.92. Without silica, both were about twice as far off as predicting no change. Against internal photoemission, the conduction edges of insulators other than silica lay 0.5 eV too low on silicon, on average, and 0.5 eV too high on germanium. Barriers for holes were 0.7 eV too high on average, and Al₂O₃'s and HfO₂'s on silicon 0.9 to 2.3 eV too high. Nine of the alloy channels weren't compared, SiGe among them. The channel's gap, which the barrier for electrons subtracts, is unchecked, as are the density, the permittivity and the bonds.", "properties": {}}, "caveats": ["By our own rule, a cell is partly crystallised if its cations' strongest Bragg peak is over half a perfect crystal's. Glassy ones have 0.15 to 0.4 of it, and some lie between.", "The hybrid's gaps of these glasses can miss those of real films by about 2 eV either way. Silica's is 9.9 eV against a measured 8.9 (Afanas'ev and Stesmans, 2000)."], "quench_ps": 14.4, "partly_crystallised": false, "density_g_cm3": 4.1, "optical_permittivity_zz": 4.396, "gap_ev": {"r2scan": 3.687, "hse06": 4.78, "dielectric_dependent_pbe0": 5.322, "dielectric_dependent_pbe0_with_vibrations": null}, "cations": {"Nb": {"anions_around": 5.818, "median_bond_angstrom": 1.969}, "Sc": {"anions_around": 6.04, "median_bond_angstrom": 2.12}}, "largest_force_left_ev_angstrom": 0.035, "structure_from_learned_potential": {"lattice_angstrom": [[11.025, 0.0, 0.0], [0.0, 11.025, 0.0], [0.0, 0.0, 11.025]], "sites_fractional": [["O", 0.7518, 0.4022, 0.7117], ["Nb", 0.6294, 0.5249, 0.7281], ["Sc", 0.436, 0.0087, 0.649], ["O", 0.8893, 0.735, 0.7568], ["Nb", 0.2569, 0.9152, 0.463], ["O", 0.6192, 0.883, 0.4757], ["O", 0.7578, 0.2014, 0.2516], ["Nb", 0.7408, 0.5572, 0.1226], ["O", 0.5687, 0.1226, 0.5292], ["O", 0.3066, 0.3251, 0.4588], ["Sc", 0.189, 0.6844, 0.9153], ["O", 0.328, 0.067, 0.4945], ["O", 0.3992, 0.569, 0.2044], ["O", 0.9788, 0.3119, 0.435], ["Sc", 0.0053, 0.8448, 0.6758], ["Sc", 0.8895, 0.6125, 0.8895], ["O", 0.4681, 0.1101, 0.0059], ["O", 0.9569, 0.5493, 0.5407], ["Sc", 0.0985, 0.5694, 0.6609], ["O", 0.3471, 0.7941, 0.3672], ["O", 0.6862, 0.6426, 0.8336], ["Sc", 0.1107, 0.3499, 0.8059], ["O", 0.497, 0.1509, 0.7597], ["O", 0.7839, 0.1667, 0.61], ["O", 0.308, 0.0252, 0.8042], ["O", 0.694, 0.4288, 0.222], ["O", 0.2162, 0.702, 0.1204], ["O", 0.968, 0.4844, 0.7856], ["O", 0.1279, 0.7294, 0.7422], ["O", 0.3408, 0.9041, 0.1233], ["Sc", 0.5461, 0.7554, 0.3767], ["Sc", 0.4394, 0.1996, 0.4131], ["Sc", 0.5995, 0.0276, 0.8831], ["O", 0.8872, 0.7696, 0.4537], ["O", 0.7747, 0.4384, 0.45], ["O", 0.9282, 0.9687, 0.1883], ["O", 0.8876, 0.1555, 0.9932], ["Sc", 0.7212, 0.8096, 0.7431], ["O", 0.4586, 0.0818, 0.2726], ["Sc", 0.1572, 0.8856, 0.1469], ["O", 0.9529, 0.2451, 0.7616], ["O", 0.209, 0.5186, 0.822], ["O", 0.1034, 0.3789, 0.6251], ["O", 0.1549, 0.8638, 0.9522], ["Sc", 0.3028, 0.6178, 0.356], ["Nb", 0.3849, 0.4862, 0.8546], ["O", 0.2248, 0.2989, 0.1655], ["Sc", 0.9775, 0.9069, 0.3614], ["Sc", 0.8493, 0.3188, 0.8939], ["Nb", 0.7202, 0.0141, 0.523], ["O", 0.7899, 0.4717, 0.9833], ["Sc", 0.3802, 0.4508, 0.5734], ["Sc", 0.6907, 0.8252, 0.0484], ["O", 0.456, 0.5692, 0.7064], ["Sc", 0.3825, 0.3938, 0.1707], ["O", 0.0425, 0.6098, 0.9991], ["O", 0.1359, 0.0601, 0.0613], ["Sc", 0.8585, 0.3458, 0.3025], ["Sc", 0.1402, 0.3935, 0.4436], ["O", 0.8315, 0.7017, 0.0651], ["O", 0.8275, 0.9385, 0.6449], ["O", 0.9792, 0.2281, 0.2017], ["O", 0.0314, 0.0006, 0.7779], ["Sc", 0.63, 0.2475, 0.675], ["Nb", 0.4838, 0.9935, 0.1362], ["O", 0.7547, 0.9174, 0.8883], ["O", 0.0274, 0.3519, 0.9811], ["Nb", 0.1624, 0.0186, 0.8846], ["O", 0.8304, 0.0176, 0.4034], ["Sc", 0.3757, 0.2103, 0.875], ["Nb", 0.096, 0.2336, 0.083], ["O", 0.589, 0.9387, 0.7161], ["Nb", 0.0558, 0.6148, 0.1744], ["Sc", 0.5979, 0.4587, 0.3831], ["Sc", 0.4241, 0.724, 0.0947], ["O", 0.0273, 0.7624, 0.2444], ["O", 0.6021, 0.6421, 0.0791], ["O", 0.1549, 0.957, 0.3126], ["O", 0.7167, 0.1812, 0.8402], ["Nb", 0.829, 0.0964, 0.1443], ["O", 0.2271, 0.5545, 0.5189], ["O", 0.1521, 0.5208, 0.286], ["Sc", 0.8569, 0.0853, 0.7705], ["O", 0.4893, 0.3339, 0.2995], ["O", 0.3832, 0.3728, 0.9861], ["O", 0.3341, 0.8627, 0.6024], ["O", 0.0924, 0.8921, 0.5211], ["Nb", 0.8123, 0.6226, 0.4744], ["O", 0.6968, 0.6482, 0.5976], ["O", 0.3712, 0.6399, 0.9372], ["O", 0.6914, 0.6375, 0.3403], ["O", 0.4642, 0.5807, 0.4388], ["O", 0.5523, 0.3834, 0.5636], ["O", 0.5561, 0.4149, 0.838], ["O", 0.5541, 0.8327, 0.2101], ["Sc", 0.9118, 0.3594, 0.6006], ["O", 0.1874, 0.2028, 0.8997], ["O", 0.5292, 0.8708, 0.9801], ["O", 0.3357, 0.3502, 0.7458], ["O", 0.9133, 0.5188, 0.2192], ["O", 0.6792, 0.0122, 0.1007]]}, "structure_after_r2scan": {"lattice_angstrom": [[10.982, 0.187, -0.179], [0.187, 11.026, 0.568], [-0.179, 0.568, 10.691]], "sites_fractional": [["O", 0.7446, 0.4062, 0.7083], ["Nb", 0.6337, 0.54, 0.7081], ["Sc", 0.4293, 0.9875, 0.6485], ["O", 0.8838, 0.7686, 0.7577], ["Nb", 0.2512, 0.9378, 0.4221], ["O", 0.6398, 0.9051, 0.5021], ["O", 0.7377, 0.206, 0.3448], ["Nb", 0.7716, 0.5586, 0.1223], ["O", 0.5417, 0.1276, 0.5178], ["O", 0.3124, 0.3314, 0.4769], ["Sc", 0.2066, 0.6932, 0.9], ["O", 0.291, 0.0706, 0.5133], ["O", 0.4285, 0.5519, 0.208], ["O", 0.9811, 0.3053, 0.459], ["Sc", 0.9957, 0.8599, 0.6493], ["Sc", 0.9046, 0.6178, 0.8707], ["O", 0.4691, 0.1016, 0.0195], ["O", 0.9767, 0.5451, 0.5123], ["Sc", 0.1114, 0.5713, 0.6521], ["O", 0.2764, 0.8024, 0.3199], ["O", 0.7049, 0.6493, 0.799], ["Sc", 0.0836, 0.3381, 0.8343], ["O", 0.4689, 0.1236, 0.7582], ["O", 0.7601, 0.1881, 0.5965], ["O", 0.2932, 0.9493, 0.7809], ["O", 0.6969, 0.4397, 0.2252], ["O", 0.2249, 0.6798, 0.1208], ["O", 0.9734, 0.4961, 0.7666], ["O", 0.1202, 0.7306, 0.7286], ["O", 0.3645, 0.8788, 0.0808], ["Sc", 0.5238, 0.7701, 0.4415], ["Sc", 0.3896, 0.1903, 0.3966], ["Sc", 0.5965, 0.0208, 0.8865], ["O", 0.9022, 0.7765, 0.4892], ["O", 0.7788, 0.4576, 0.4533], ["O", 0.8637, 0.9541, 0.1652], ["O", 0.7556, 0.2056, 0.0613], ["Sc", 0.7158, 0.8219, 0.6807], ["O", 0.3792, 0.0291, 0.2904], ["Sc", 0.1896, 0.8687, 0.1419], ["O", 0.923, 0.2553, 0.8075], ["O", 0.2404, 0.5209, 0.8057], ["O", 0.1104, 0.3738, 0.646], ["O", 0.1311, 0.8534, 0.9546], ["Sc", 0.295, 0.6241, 0.3279], ["Nb", 0.4085, 0.4922, 0.8675], ["O", 0.2338, 0.2392, 0.2519], ["Sc", 0.9735, 0.8885, 0.34], ["Sc", 0.7614, 0.3227, 0.8983], ["Nb", 0.7202, 0.0618, 0.4863], ["O", 0.8151, 0.4757, 0.9831], ["Sc", 0.3818, 0.4627, 0.5774], ["Sc", 0.7782, 0.848, 0.0475], ["O", 0.4635, 0.5842, 0.6983], ["Sc", 0.3317, 0.3975, 0.1784], ["O", 0.0734, 0.5853, 0.9775], ["O", 0.1546, 0.0528, 0.0447], ["Sc", 0.8587, 0.3434, 0.3258], ["Sc", 0.1401, 0.3934, 0.4558], ["O", 0.889, 0.6906, 0.0523], ["O", 0.82, 0.9716, 0.6285], ["O", 0.9514, 0.1985, 0.2212], ["O", 0.0265, 0.0124, 0.7523], ["Sc", 0.5877, 0.2437, 0.6563], ["Nb", 0.4828, 0.9784, 0.1618], ["O", 0.7815, 0.9609, 0.8932], ["O", 0.1007, 0.2989, 0.0302], ["Nb", 0.164, 0.0084, 0.86], ["O", 0.8524, 0.0137, 0.3868], ["Sc", 0.3772, 0.215, 0.8795], ["Nb", 0.1093, 0.1747, 0.1571], ["O", 0.5729, 0.905, 0.7513], ["Nb", 0.0605, 0.6103, 0.1503], ["Sc", 0.5603, 0.4553, 0.3536], ["Sc", 0.4713, 0.715, 0.1011], ["O", 0.0406, 0.7526, 0.2347], ["O", 0.6465, 0.6672, 0.0645], ["O", 0.1246, 0.9939, 0.2746], ["O", 0.6838, 0.1813, 0.8235], ["Nb", 0.7839, 0.1052, 0.2061], ["O", 0.2245, 0.5571, 0.5028], ["O", 0.1767, 0.4913, 0.2634], ["Sc", 0.8452, 0.0926, 0.7643], ["O", 0.4685, 0.3214, 0.2854], ["O", 0.3705, 0.3677, 0.998], ["O", 0.3868, 0.8539, 0.5267], ["O", 0.1053, 0.8916, 0.4953], ["Nb", 0.8256, 0.6294, 0.4497], ["O", 0.68, 0.6623, 0.5536], ["O", 0.3936, 0.6438, 0.939], ["O", 0.7807, 0.6696, 0.2852], ["O", 0.4558, 0.5977, 0.433], ["O", 0.5543, 0.4028, 0.5475], ["O", 0.5867, 0.4453, 0.8718], ["O", 0.5219, 0.8064, 0.2588], ["Sc", 0.91, 0.3774, 0.6115], ["O", 0.2045, 0.1822, 0.8387], ["O", 0.6017, 0.9005, 0.0451], ["O", 0.407, 0.3554, 0.7494], ["O", 0.9386, 0.4939, 0.2168], ["O", 0.6301, 0.0375, 0.2433]]}, "notes_on_the_results": {"why_null": "Values of dielectric_dependent_pbe0_with_vibrations that aren't known to be sound are left out."}, "run_times": ["r²SCAN and HSE06 on the channel's crystal in our DFT code (8 atoms): 26 s on 16 vCPUs (Intel Xeon).", "melt and quench of the insulator on the channel with PET-MAD, 10 runs (216 atoms): 394 to 1,164 s each on 16 vCPUs (AMD EPYC, Intel Xeon).", "r²SCAN relaxation of the stack in our DFT code, 10 runs (216 atoms): 135 to 239 s each on 16 vCPUs (AMD EPYC, Intel Xeon).", "melt, quench and vibrations of the glass with PET-MAD, on its energy's gradient, 6 runs (101 atoms): 2,980 to 3,266 s each on 4 vCPUs (AMD EPYC).", "r²SCAN relaxation of the glass in our DFT code, 6 runs (101 atoms): 115 to 374 s each on 16 vCPUs (AMD EPYC, Intel Xeon).", "levels of the glass in our DFT code, once with HSE06 and twice with dielectric-dependent PBE0, 6 runs (101 atoms): 223 to 520 s each on 16 vCPUs (AMD EPYC, Intel Xeon)."]}